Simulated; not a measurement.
{"formula": "Eu2TiSbO7", "space_group": "Ima2", "property": "Mössbauer parameters", "of": {"nucleus": "151Eu"}, "method": {"name": "r²SCAN", "program": "dft", "known_error": "In our tests its isomer shifts missed 26 measured ones by 1.3 mm/s on average, of a range of 14."}, "notes": ["The parameters are for atoms at rest. Velocities are for the γ ray of 21.54 keV. The coupling is eQVzz, for the ground level's tabulated quadrupole moment Q of +903 mb (Stone, IAEA, INDC(NDS)-0833, 2021). A site's number counts its element's sites in the structure's order.", "The isomer shift is against EuF₃, from the density at the nucleus by a straight line that is fitted to the measured shifts of 26 sites. It spreads the shifts of Eu(II) about half as widely again as they are measured. For Eu(III) it has held only in oxides and a fluoride. Beside Cl and Br, r²SCAN left that ion partly divalent, and its shift 4 mm/s too low. We haven't compared this nucleus's calculated couplings with measured ones.", "Spin–orbit coupling is left out, which can move the gradients at and beside Eu and Sb. In our tests it moved some heavy elements' by next to nothing, and Bi's in Bi₂Se₃ by over half.", "The gradients are those of the magnetic state, whose order, uneven filling of the orbitals or slight distortion can give a site a gradient or an asymmetry that the structure's symmetry forbids.", "In a metal, Eu that is really trivalent or of intermediate valence can come out too nearly divalent, with a shift that is several mm/s too low.", "The remaining notes are on the crystal's structure and ground state.", "r²SCAN can make the volume of a compound of divalent Eu 5% too small. It also binds trivalent Eu too weakly, by about 0.6 eV for each Eu atom beyond its usual error, in our test against measurement.", "r²SCAN can choose the wrong magnetic order in a metal."], "caution": "The crystal's structure or ground state is in some doubt; see the notes after the results.", "values": {"sites": {"Eu1": {"isomer_shift_mm_per_s": -6.0, "quadrupole_coupling_mm_per_s": null}, "Eu2": {"isomer_shift_mm_per_s": -5.9, "quadrupole_coupling_mm_per_s": null}}, "mean_isomer_shift_mm_per_s": -6.0}, "structure": {"cell": {"a": 7.37, "b": 10.399, "c": 7.38}, "sites": [["Eu", "4a", 0, 0, 0], ["Eu", "4b", 0.25, 0.2496, 0.2515], ["Ti", "4b", 0.25, 0.7448, 0.7341], ["Sb", "4a", 0, 0, 0.5016], ["O", "4b", 0.25, 0.0758, 0.5014], ["O", "4b", 0.25, 0.1252, 0.001], ["O", "4b", 0.25, 0.6816, 0.5045], ["O", "8c", 0.0526, 0.6244, 0.805], ["O", "8c", 0.0534, 0.625, 0.1973]], "relaxed_in": "r²SCAN", "starting_structure": "a guess, made by putting other elements into another crystal's structure, and relaxing or resizing it with learned potentials"}, "ground_state": {"method": "r²SCAN", "program": "dft", "energy_above_hull_meV_per_atom": 0, "magnetic_order": "ferromagnetic"}, "notes_on_the_results": {"notes": ["At Eu1 the calculation gives a quadrupole coupling eQVzz of −31.73 mm/s, from Vzz = −25.2 towards a neighbouring O and η = 0.13, with Vzz in 10²¹ V/m².", "At Eu2 the calculation gives a quadrupole coupling eQVzz of −30.10 mm/s, from Vzz = −23.9 towards a neighbouring O and η = 0.14, with Vzz in 10²¹ V/m².", "No quadrupole coupling is given as a value, since the f shell isn't half full, and this calculation can't be relied on for which of its orbitals are filled.", "No hyperfine field is given, since in our tests at Eu and Gd its contact part was 3 to 8 times the whole measured field.", "The remaining notes are on the crystal's structure and ground state.", "Its Eu has a moment of about 6 μB, which marks it as trivalent, or nearly so. The real trivalent ion has no moment in its ground state, since its orbital moment, which is left out here, cancels its spin. r²SCAN also puts its one empty majority-spin 4f level at or just above the Fermi level, which closes any real gap or makes it far too narrow.", "The ground state's Fermi level lies about 0.1 eV above a gap of about 0.3 eV, with 2 electrons between them for every 22 atoms. r²SCAN puts europium's filled 4f states too high, which often closes a gap, and then makes its magnetic order unreliable. In that functional the crystal's electrons nearly fill whole bands, so the real one may well be a semiconductor."]}, "run_times": {"this_property": ["r²SCAN single point with electric field gradients, with its SCF unconverged (22 atoms, 9×9×9 k-mesh, spin-polarised): 32 min on 16 vCPUs (Intel Xeon).", "r²SCAN single point with electric field gradients (22 atoms, 9×9×9 k-mesh, spin-polarised): 21 min on 32 vCPUs (Intel Xeon).", "r²SCAN single point with electric field gradients (22 atoms, 300 k-points, spin-polarised): 20 min on 16 vCPUs (Intel Xeon).", "Together these used 25 vCPU-hours."]}}